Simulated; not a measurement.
{"material": "amorphous SiO₂/largely crystalline HfO₂ with an oxide layer of 75% Po and 25% Dy", "family": "dipole layers between amorphous silica and largely crystalline hafnia", "design": {"dopant": "Dy", "codopant": "Po", "share": 75}, "added_cations_1e14_per_cm2": {"Dy": 1.81, "Po": 5.44}, "method": "Learned potentials made this structure. NEP89 quenched the two films, and PET-MAD relaxed them, and then, with every mass set to 25 u, melted the middle of the stack at 5000 K, held it at 3200 K for 4.5 ps, cooled it to 1400 K in 9 ps and then to 100 K, and relaxed it. r²SCAN in our DFT code at 500 eV (PAW, Γ point, dipole correction) then relaxed it for up to 12 steps, towards 0.12 eV/Å. Atoms tagged 0 stayed where the potentials put them, and those tagged 2 moved as one body. The undoped stacks' and crystalline oxides' values were calculated beforehand in our DFT code, with the same PAW files. A threshold shift is the vacuum step of a blank, which is the same stack with a layer of HfO₂, less this stack's. The learned potential is poor for open 4f shells, so it melted Y in place of Dy, and only the DFT relaxation tells the two apart. There Dy is trivalent, with its 4f electrons held in the core, so their levels are left out of the gap.", "check_against_measurements": "This method missed its check: for six elements, differences between mean shifts were 0.32 V off, where 0.25 was allowed and predicting no change gives 0.44. That supports a large change's direction, and not its size. The other quantities are unchecked. Measured with Dy alone, in other stacks: about −0.25 V from a 1 nm cap, of which an unknown share reached the interface (Van Elshocht et al., Journal of Vacuum Science and Technology B 27, 209, 2009). No measured shift was compared for Po.", "limits": "There is no silicon channel, gate metal or fixed charge, and the layer was put at the interface by hand. The potentials have no explicit long-range electrostatics. PET-MAD's energies favour large dipoles more than r²SCAN's do, so it probably exaggerates differences between layers. The slab's free faces can set its gap. The melt's height is fixed by an assumed volume for each oxide, which the added thickness mostly repeats.", "note": "This is one small glass. Its step scatters from glass to glass by 0.6 to 1.2 V, depending on the layer, so only the mean of many is a prediction. A state's shares are as our DFT code divides it among the atoms, and another division would give other shares.", "caution": "Some of these results are doubtful; see the notes after them.", "zero_of_the_shifts": "The blank only adds HfO₂ to HfO₂, which should shift nothing, yet its vacuum step lies 0.26 ± 0.05 V from that of the stack with no layer, for an unknown cause. So the zero of these shifts is unsure by about that much, and those from the blank were mostly more negative than the measured ones.", "threshold_shift_of_all_cells_V": {"mean": -0.756, "standard_error": 0.068, "cells": 127, "mean_from_the_stack_with_no_layer": -0.495}, "r2SCAN": {"vacuum_step_hafnia_less_silica_eV": -0.836, "slab_gap_eV": 3.315, "highest_filled_state_shares": {"O": 0.94, "Si": 0.0, "Hf": 0.05, "Dy": 0.01, "Po": 0.0}, "lowest_empty_state_shares": {"O": 0.48, "Si": 0.05, "Hf": 0.01, "Dy": 0.0, "Po": 0.46}, "threshold_shift_V": -0.859, "largest_force_left_eV_per_angstrom": 0.356, "dopants": {"Dy": {"effective_coordination_number": 5.32, "oxygen_bond_angstrom": 2.248, "share_of_its_oxygens_on_Si": 0.0, "share_of_its_oxygens_on_Hf": 0.55}, "Po": {"effective_coordination_number": 3.49, "oxygen_bond_angstrom": 2.043, "share_of_its_oxygens_on_Si": 0.45, "share_of_its_oxygens_on_Hf": 0.3}}, "Si_O_Si_bridges": 42, "oxygens_on_one_Si": 12, "O_O_bonds": 0}, "structure_from_the_learned_potentials": {"cell_angstrom": [10.5, 10.5, 30.0], "elements": "O O O O O Si Si O O O O O O O Si O O Si O O O Si Si Si Si O O Si O O O Si O Si O O O O O O O Si O O O Si O Si O O Si Si O O Si O Si O O Si Si O O O Si O Si O O Si O Si O O O O Hf Hf O Hf Hf O O O O O O O O Hf O O Hf Hf O Hf O Hf Hf O O O Hf O Hf Hf O Hf O Hf O O O O Hf O Hf Hf O Hf O Hf O Hf O O O O O O O O O O O O O O O Hf Hf Hf O O O O O O O O Dy Po Po O O O O Dy O O Po Po O Po O O Po", "tags": "00010000110000011110000101110100111110010010011010111110110100111001111021121221221111122221212221111121122211212212122211121112221211222121211211111111111111111111111", "positions_angstrom": [[8.595, 2.858, 5.425], [7.49, 2.323, 7.736], [4.572, 2.184, 8.02], [0.008, 5.308, 15.4], [8.938, 7.068, 8.677], [7.246, 3.088, 6.327], [4.482, 1.883, 6.431], [7.182, 4.684, 6.609], [7.857, 2.972, 11.804], [4.684, 0.156, 9.739], [0.291, 10.341, 8.09], [3.583, 8.041, 5.974], [9.866, 8.601, 6.384], [5.073, 6.066, 6.538], [10.054, 2.414, 6.028], [0.214, 0.288, 12.392], [0.845, 2.859, 11.169], [4.564, 1.773, 9.571], [3.194, 2.218, 10.277], [5.875, 2.416, 5.747], [7.478, 7.368, 6.575], [3.532, 6.531, 6.578], [8.811, 2.454, 8.658], [4.287, 8.07, 12.134], [6.568, 6.095, 7.112], [8.812, 3.783, 9.564], [2.114, 10.231, 10.449], [5.26, 3.409, 13.548], [2.935, 6.519, 8.098], [3.516, 5.052, 10.125], [10.207, 0.818, 5.69], [3.209, 9.513, 6.561], [4.296, 6.435, 12.291], [10.034, 9.373, 12.003], [0.398, 8.066, 12.455], [1.959, 5.107, 12.257], [9.003, 1.15, 9.584], [2.65, 5.409, 5.764], [6.499, 6.269, 8.733], [5.857, 2.379, 10.336], [4.184, 0.282, 6.186], [2.167, 3.931, 6.305], [0.974, 5.341, 9.896], [8.343, 9.506, 8.202], [10.048, 2.59, 7.638], [7.657, 6.82, 9.722], [6.401, 4.814, 16.301], [9.527, 10.202, 9.1], [7.742, 5.704, 10.899], [0.786, 3.398, 5.601], [3.535, 5.109, 11.735], [3.722, 10.456, 17.181], [9.878, 9.31, 10.384], [3.904, 8.339, 10.581], [0.783, 4.486, 11.282], [2.064, 4.099, 7.939], [3.441, 9.625, 9.705], [3.173, 8.645, 13.172], [1.741, 9.798, 5.966], [8.494, 4.272, 11.075], [8.673, 8.107, 7.408], [3.147, 9.31, 8.164], [9.826, 4.736, 11.894], [5.765, 8.683, 12.52], [7.12, 9.195, 11.728], [3.262, 2.797, 5.9], [2.335, 5.307, 9.01], [7.215, 8.215, 10.438], [5.834, 1.967, 13.029], [6.684, 1.861, 11.628], [8.505, 9.102, 12.589], [0.245, 10.005, 6.5], [4.093, 2.831, 24.508], [4.441, 3.278, 14.939], [3.992, 6.238, 15.38], [1.651, 2.83, 24.568], [9.116, 1.131, 20.492], [2.8, 4.58, 24.143], [9.301, 8.079, 22.554], [1.302, 9.97, 19.25], [0.212, 6.329, 23.044], [9.341, 9.834, 24.504], [10.486, 6.46, 20.87], [2.615, 7.886, 18.804], [4.136, 3.8, 12.431], [2.229, 1.486, 19.783], [10.337, 1.021, 18.879], [9.341, 2.834, 24.507], [6.899, 2.832, 24.561], [2.799, 1.079, 24.142], [6.58, 1.082, 22.743], [5.263, 7.966, 18.949], [8.046, 4.581, 24.135], [4.112, 4.761, 20.368], [1.651, 9.828, 24.567], [0.214, 2.831, 23.038], [9.303, 1.088, 22.55], [1.02, 2.847, 18.94], [3.971, 0.965, 20.474], [5.306, 9.83, 20.905], [2.154, 0.086, 17.526], [8.759, 9.796, 15.755], [2.8, 8.078, 24.144], [4.818, 5.428, 18.518], [1.336, 6.194, 19.347], [5.462, 6.332, 23.034], [6.576, 4.582, 22.744], [8.047, 8.081, 24.136], [7.973, 6.354, 20.242], [3.951, 7.15, 17.326], [4.053, 1.082, 22.556], [2.735, 9.706, 20.651], [6.9, 6.332, 24.56], [4.093, 9.834, 24.514], [9.132, 8.081, 20.343], [4.051, 8.086, 22.557], [3.911, 8.01, 20.488], [8.05, 1.082, 24.134], [1.328, 1.08, 22.752], [0.215, 9.829, 23.037], [2.743, 6.367, 20.784], [8.85, 4.46, 20.313], [10.475, 9.809, 20.92], [5.462, 2.831, 23.035], [7.898, 8.232, 18.572], [7.012, 0.289, 11.441], [4.513, 1.019, 16.211], [1.326, 4.582, 22.757], [1.653, 6.329, 24.575], [4.096, 6.332, 24.511], [10.48, 2.864, 20.816], [6.901, 9.832, 24.562], [3.953, 8.994, 16.57], [0.831, 8.428, 15.414], [9.298, 4.587, 22.552], [4.049, 4.585, 22.554], [9.341, 6.331, 24.515], [4.81, 2.835, 20.737], [1.328, 8.076, 22.755], [6.456, 9.619, 19.096], [5.462, 9.832, 23.038], [6.916, 6.287, 18.328], [0.066, 8.199, 18.811], [6.578, 8.082, 22.745], [7.007, 0.354, 17.677], [7.681, 4.42, 18.592], [5.964, 7.315, 16.738], [8.432, 6.325, 16.878], [0.488, 3.128, 16.922], [7.953, 9.932, 20.427], [8.862, 4.198, 16.708], [1.766, 4.39, 15.906], [2.019, 1.293, 11.78], [2.06, 5.943, 17.278], [10.294, 4.67, 18.862], [7.593, 2.35, 15.87], [5.245, 6.339, 20.999], [9.572, 8.118, 16.773], [2.252, 4.317, 19.627], [4.548, 0.212, 18.632], [6.01, 6.262, 14.929], [1.609, 7.407, 13.958], [6.346, 4.572, 13.596], [5.043, 3.021, 16.892], [7.929, 2.665, 20.49], [3.068, 3.219, 17.343], [7.119, 0.408, 15.668]]}, "structure_after_r2SCAN": {"cell_angstrom": [10.5, 10.5, 30.0], "elements": "O O O O O Si Si O O O O O O O Si O O Si O O O Si Si Si Si O O Si O O O Si O Si O O O O O O O Si O O O Si O Si O O Si Si O O Si O Si O O Si Si O O O Si O Si O O Si O Si O O O O Hf Hf O Hf Hf O O O O O O O O Hf O O Hf Hf O Hf O Hf Hf O O O Hf O Hf Hf O Hf O Hf O O O O Hf O Hf Hf O Hf O Hf O Hf O O O O O O O O O O O O O O O Hf Hf Hf O O O O O O O O Dy Po Po O O O O Dy O O Po Po O Po O O Po", "tags": "00010000110000011110000101110100111110010010011010111110110100111001111021121221221111122221212221111121122211212212122211121112221211222121211211111111111111111111111", "positions_angstrom": [[8.595, 2.858, 5.425], [7.49, 2.323, 7.736], [4.572, 2.184, 8.02], [0.767, 5.87, 15.458], [8.938, 7.068, 8.677], [7.246, 3.088, 6.327], [4.482, 1.883, 6.431], [7.182, 4.684, 6.609], [7.947, 2.961, 11.774], [4.719, 0.186, 9.719], [0.291, 10.341, 8.09], [3.583, 8.041, 5.974], [9.866, 8.601, 6.384], [5.073, 6.066, 6.538], [10.054, 2.414, 6.028], [0.251, 0.32, 12.382], [0.872, 2.837, 11.127], [4.609, 1.802, 9.581], [3.284, 2.255, 10.365], [5.875, 2.416, 5.747], [7.478, 7.368, 6.575], [3.532, 6.531, 6.578], [8.811, 2.454, 8.658], [4.339, 8.136, 12.086], [6.568, 6.095, 7.112], [8.821, 3.801, 9.538], [2.158, 10.279, 10.434], [5.444, 3.649, 13.539], [2.935, 6.519, 8.098], [3.51, 5.061, 10.141], [10.207, 0.818, 5.69], [3.209, 9.513, 6.561], [4.194, 6.521, 12.296], [10.066, 9.399, 12.013], [0.385, 8.103, 12.553], [1.954, 5.072, 12.262], [8.999, 1.15, 9.582], [2.65, 5.409, 5.764], [6.499, 6.269, 8.733], [5.914, 2.412, 10.329], [4.184, 0.282, 6.186], [2.167, 3.931, 6.305], [0.976, 5.342, 9.892], [8.343, 9.506, 8.202], [10.048, 2.59, 7.638], [7.66, 6.837, 9.718], [7.214, 4.793, 16.103], [9.527, 10.202, 9.1], [7.769, 5.719, 10.882], [0.786, 3.398, 5.601], [3.523, 5.151, 11.755], [4.516, 10.786, 17.226], [9.905, 9.325, 10.39], [3.993, 8.368, 10.519], [0.8, 4.465, 11.27], [2.064, 4.099, 7.939], [3.478, 9.656, 9.689], [3.257, 8.859, 13.037], [1.741, 9.798, 5.966], [8.522, 4.291, 11.053], [8.673, 8.107, 7.408], [3.147, 9.31, 8.164], [9.847, 4.739, 11.879], [5.838, 8.639, 12.509], [7.153, 9.223, 11.729], [3.262, 2.797, 5.9], [2.335, 5.307, 9.01], [7.264, 8.248, 10.43], [5.932, 2.158, 13.055], [6.717, 1.91, 11.646], [8.533, 9.162, 12.597], [0.245, 10.005, 6.5], [4.94, 3.299, 24.576], [4.859, 3.606, 15.052], [4.729, 6.455, 15.463], [2.498, 3.298, 24.636], [9.947, 1.608, 20.572], [3.647, 5.048, 24.211], [10.148, 8.547, 22.622], [2.114, 10.435, 19.337], [1.059, 6.797, 23.112], [10.188, 10.303, 24.572], [11.32, 6.934, 20.961], [3.476, 8.268, 18.882], [4.177, 3.919, 12.543], [3.055, 1.914, 19.811], [11.167, 1.493, 18.949], [10.188, 3.302, 24.575], [7.746, 3.3, 24.629], [3.646, 1.548, 24.21], [7.427, 1.55, 22.811], [6.124, 8.438, 18.975], [8.893, 5.049, 24.203], [4.922, 5.213, 20.457], [2.498, 10.296, 24.635], [1.061, 3.299, 23.106], [10.15, 1.556, 22.618], [1.845, 3.31, 19.013], [4.787, 1.406, 20.544], [6.148, 10.297, 20.94], [2.948, 0.401, 17.558], [9.605, 10.161, 15.88], [3.647, 8.546, 24.212], [5.578, 5.857, 18.587], [2.165, 6.654, 19.473], [6.309, 6.8, 23.102], [7.423, 5.05, 22.812], [8.894, 8.549, 24.204], [8.823, 6.852, 20.356], [4.745, 7.488, 17.362], [4.9, 1.55, 22.624], [3.572, 10.15, 20.701], [7.747, 6.8, 24.628], [4.94, 10.302, 24.582], [9.96, 8.568, 20.441], [4.898, 8.554, 22.625], [4.772, 8.457, 20.542], [8.896, 1.55, 24.202], [2.175, 1.549, 22.82], [1.062, 10.297, 23.105], [3.584, 6.832, 20.897], [9.667, 4.931, 20.426], [11.302, 10.278, 20.988], [6.309, 3.299, 23.103], [8.707, 8.719, 18.633], [6.982, 0.322, 11.488], [5.209, 1.376, 16.219], [2.173, 5.05, 22.825], [2.5, 6.797, 24.643], [4.943, 6.8, 24.579], [11.312, 3.329, 20.887], [7.748, 10.3, 24.63], [4.82, 9.338, 16.625], [1.411, 8.767, 15.346], [10.144, 5.056, 22.62], [4.896, 5.054, 22.622], [10.188, 6.799, 24.584], [5.609, 3.28, 20.774], [2.175, 8.544, 22.823], [7.29, 10.118, 19.133], [6.309, 10.301, 23.106], [7.691, 6.784, 18.5], [0.893, 8.628, 18.906], [7.425, 8.551, 22.813], [7.822, 0.948, 17.743], [8.412, 4.9, 18.738], [6.716, 7.452, 16.755], [9.134, 6.73, 17.001], [1.245, 3.642, 17.009], [8.782, 10.417, 20.478], [9.635, 4.628, 16.884], [2.501, 4.866, 16.016], [2.037, 1.314, 11.772], [2.808, 6.364, 17.36], [11.076, 5.138, 18.954], [9.162, 2.676, 15.916], [6.101, 6.795, 21.033], [10.352, 8.462, 16.906], [3.057, 4.775, 19.748], [5.346, 0.658, 18.657], [6.706, 6.365, 14.95], [1.802, 7.562, 13.921], [6.498, 4.836, 13.407], [5.62, 3.293, 16.93], [8.757, 3.137, 20.592], [3.73, 3.602, 17.479], [8.21, 0.996, 15.757]]}, "notes_on_the_results": {"known_limit": "Where our DFT code holds a lanthanide's 4f shell in the core, it uses pslibrary's PAW files with an added f projector. That projector was set by agreement with VASP, so a repeat in VASP isn't wholly independent. "}, "run_times": ["melt and quench of 2 cells with the learned potential PET-MAD, 64 runs (167 atoms): 2,096 to 4,806 s each on 4 vCPUs (AMD EPYC, Intel Xeon).", "r²SCAN relaxation in our DFT code, 128 runs (167 atoms): 538 to 2,374 s each on 16 vCPUs (AMD EPYC, Intel Xeon).", "HSE06 single point in our DFT code, 4 runs (167 atoms): 766 to 1,958 s each on 16 vCPUs (AMD EPYC, Intel Xeon)."]}